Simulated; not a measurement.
{"formula": "AgGaSe2", "space_group": "I-42d", "property": "point defect", "of": {"defect": "Co on Ga's site"}, "method": {"name": "r²SCAN+rVV10 supercell at one k-point, searched from several starting structures in PBEsol, corrected for its size, and set against HSE06's band edges", "program": "VASP 6.6.1, with our DFT code for the band edges and the permittivity, and pydefect 0.10.1 for the correction", "known_error": "Twenty-nine levels of Ti to Cu, nearly all in tetrahedral semiconductors, were 0.2 eV from measured ones on average, but both in gaps of over 3.5 eV were 0.8 too high; formation energies were 0.5 eV off for Schottky and Frenkel pairs, nearly all in halides, and a like calculation of neutral oxygen vacancies was 0.8 eV off."}, "notes": ["Charges from +2 to −2 were calculated, in a supercell of 48 atoms whose images lie 10.9 Å apart. There, at one mean-value k-point, away from Γ, VASP relaxed 25 defect structures with PBEsol, and then, with r²SCAN+rVV10, the best at each charge that the defect held. A relaxation stops, often at its first step in the second functional, once it is predicted to gain under 4 meV more in the first or 8 meV in the second, and that gain is counted. One that runs out of steps may have up to 50 meV left. The size correction (after Kumagai and Oba) uses a static permittivity of 10.4.", "Where Co has a partly filled d or f shell, its levels are less sure, since r²SCAN misplaces such a shell.", "An electron that might trap itself beside it wasn't sought. Only the nearest neighbours are listed, so longer bonds may be left out.", "The remaining notes are on the crystal's structure and ground state.", "r²SCAN+rVV10 puts Cu's and Ag's filled d levels too high, so such a compound's gap is typically 0.6 to 1.1 eV too narrow, and can close."], "caution": "Some of these results are doubtful; see the notes after them.", "structure": {"cell": {"a": 5.989, "c": 10.916}, "sites": [["Ag", "4a", 0, 0, 0], ["Ga", "4b", 0, 0, 0.5], ["Se", "8d", 0.2813, 0.25, 0.125]], "relaxed_in": "r²SCAN+rVV10", "starting_structure": "a calculated one from the Open Quantum Materials Database"}, "values": {"host_band_gap_eV": 1.44, "stable_charges": [0, -1], "transition_levels": [{"charges": "0/-1", "above_valence_band_eV": 0.5, "below_conduction_band_eV": 0.94}], "formation_energy_with_fermi_level_at_valence_band_top_eV": {"+2": 1.05, "0": 0.64, "-1": 1.13, "-2": 3.35}, "formation_energy_with_fermi_level_in_mid_gap_eV": 0.41, "growth_for_these_energies": {"favours_the_defect": "most", "chemical_potentials_from_elements_at_0_K_eV": {"Co": -0.34, "Ga": -1.31}, "in_equilibrium_with": ["elemental Ag", "solid CoSe₂ from the Materials Project"]}, "unpaired_electrons": {"0": 4, "-1": 3}, "capture_of_a_carrier": {"charge_before": 0, "captures": "electron", "zero_phonon_line_eV": 0.94, "relaxation_energy_eV": 0.11, "mean_phonon_energy_meV": null, "huang_rhys_factor": null, "classical_barrier_to_nonradiative_capture_eV": null, "emission_peak_if_radiative_eV": 0.83, "emission_width_at_300_K_eV": 0.18}}, "ground_state": {"method": "r²SCAN+rVV10", "program": "our DFT code", "energy_above_hull_meV_per_atom": 0, "magnetic_order": "none"}, "notes_on_the_results": {"notes": ["Aligned by the mean electrostatic potential, HSE06's valence-band top lies 0.35 eV below r²SCAN+rVV10's, and its conduction-band bottom 0.27 eV above r²SCAN+rVV10's, whose gap is 0.82 eV with the supercell's settings. Unless it is said below, a deep level stays put while those edges move, so its depth changes by that edge's shift.", "No positive state was found to be stable in the gap (though the crossing (+1/0) lies only 0.23 eV inside the valence band).", "At a charge of 0, with four unpaired electrons and 70% of the atoms' spin on one Co, it has 4 Se at 2.35 Å, where Ga had 4 Se at 2.41 Å. At a charge of −1, with three unpaired electrons and 86% of the atoms' spin on one Co, it has 4 Se at 2.37 Å, where Ga had 4 Se at 2.41 Å.", "At a charge of 0 the defect can capture an electron from the conduction-band bottom, which frees 0.94 eV. The atoms then move, by 1.2 amu^½ Å in mass-weighted distance, and give 0.11 eV to phonons, so the emission peaks at 0.83 eV. Of that relaxation, 0.06 eV is the correction for the cell's size, mostly for the ions' polarisation beyond it. The motion and its forces are only those within the cell. They relax too little within the cell for the phonons' energy to be told from noise, but by a classical estimate the band is 0.18 eV wide at half its height at 300 K. As it came, that energy is 25 meV, for a Huang–Rhys factor of 4.4, which is only for information. The two states' parabolas cross 1.6 eV up, which is the classical barrier to capture without light. Any error in HSE06's gap passes into these energies. This isn't the light of a transition within Co's own d or f shells, which wasn't calculated. With so little relaxation the barrier can't be told from noise either. In our tests in GaN, this method's emission peaks were 0.15 to 0.9 eV too low.", "These numbers aren't settled, and are only for information. With the Fermi level at the valence-band top, the formation energy came out at 0.87 eV at a charge of +1.", "With the Fermi level less than 0.31 eV below the conduction-band bottom its energy is below zero, so it would form until it had pushed the Fermi level back.", "The remaining notes are on the crystal's structure and ground state.", "The crystal's relaxation began in space group Cc with 8 atoms in the primitive cell, and ended within 0.03 Å of the higher symmetry of space group I-42d.", "An estimate puts this formula's other structure higher. It rests on a stored DFT result in our DFT code's r²SCAN+rVV10."]}, "run_times": {"this_property": ["Our DFT code, r²SCAN single point, 2 runs (8 atoms): 10 s (60 k-points) and 26 s (200 k-points) on 4 vCPUs (AMD EPYC).", "Our DFT code, r²SCAN single point with band energies (8 atoms, 120 k-points, bands at 172 k-points): 15 s on 16 vCPUs (AMD EPYC).", "Our DFT code, r²SCAN single point with band energies, 2 runs (8 atoms): 17 s (5×5×5 k-mesh, bands at 4 k-points) and 19 s (120 k-points, bands at 5 k-points) on 4 vCPUs (AMD EPYC).", "Our DFT code, HSE06 single point with band energies (8 atoms, 75 k-points, bands at 3 k-points): 1.8 min on 16 vCPUs (AMD EPYC).", "Our DFT code, r²SCAN DFPT Γ-point phonons, permittivity and Born charges with their ground state (8 atoms, 120 k-points, further k-points of its own for the field's response): 1.8 min on 16 vCPUs (AMD EPYC).", "pydefect, finite-size charge corrections, 29 runs: 2 to 3 s each on 4 vCPUs, summing to 70 s.", "Its runs, timed or not, include those on the perfect crystal, and any on an element, but not those behind its hull of competing phases."]}}